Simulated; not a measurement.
{"formula": "Sr4Al6CrO16", "space_group": "I-4m2", "property": "second-order optical susceptibility", "method": {"name": "r²SCAN perturbation theory to third order, for the electrons at low frequency with the ions held", "program": "The DFT code, with our own scripts for the figures over directions", "known_error": "In our tests on 17 crystals with gaps over 1.5 eV in r²SCAN, a main entry was typically 15% from the one measured with infrared light and at worst 3 times it, in NaNO₂, and small entries were far rougher."}, "notes": ["The response has local fields but no excitons, and keeps r²SCAN's own gap, which is about 2.8 eV on its k-mesh, though a mesh can miss the band edges.", "d is half of χ⁽²⁾, in Voigt's notation with x, y and z along a, b and c. Symmetry, and Kleinman's at low frequency, gives the entries that aren't listed, and all change sign in the inverted crystal.", "A powder's d is Kurtz and Perry's root mean square over orientations, which ignores phase matching. The largest d is a size, without its sign.", "Miller's ratio is the powder's d over the cube of the mean linear susceptibility.", "The remaining notes are on the crystal's structure and ground state.", "In a chromate or an alkali metal's vanadate, the gap in r²SCAN can be too wide, as four were by 15 to 23% in our tests."], "caution": "Some of these results are doubtful; see the notes after them.", "structure": {"cell": {"a": 9.402, "c": 9.552}, "sites": [["Sr", "8g", 0.2435, 0.2435, 0], ["Al", "2a", 0, 0, 0], ["Al", "2b", 0, 0, 0.5], ["Al", "8i", 0.2485, 0, 0.2532], ["Cr", "2c", 0, 0.5, 0.25], ["O", "8h", 0.3388, 0.8388, 0.25], ["O", "8i", 0.1553, 0, 0.0966], ["O", "8i", 0.1635, 0, 0.4145], ["O", "8i", 0.3572, 0, 0.8507]], "relaxed_in": "r²SCAN", "starting_structure": "a calculated one from the Materials Project"}, "values": {"powder_d_pm_per_V": 0.73, "largest_d_with_pump_and_harmonic_polarised_alike_pm_per_V": 1.0, "light_polarised_for_that_d": "at θ = 55° from z and φ = 0° from x", "d_pm_per_V": {"d31": 0.87}, "refractive_indices_for_light_polarised": {"across c": 1.623, "along c": 1.628}, "miller_ratio_pm_per_V": 0.167}, "ground_state": {"method": "r²SCAN", "program": "dft", "energy_above_hull_meV_per_atom": 8, "magnetic_order": "none"}, "notes_on_the_results": {"notes": ["A vibration at Γ is imaginary, at 67i cm⁻¹, so in r²SCAN the crystal would distort, unless zero-point motion or heat holds it. The values are for the structure as it stands.", "The remaining notes are on the crystal's structure and ground state.", "The crystal lies 8 meV per atom above another structure of this formula, in space group Pna2_1."]}, "run_times": {"this_property": ["r²SCAN DFPT Raman tensors and χ⁽²⁾ with their ground state (27 atoms, 3×3×3 k-mesh, further k-points of its own for the field's response): 55 s on 16 vCPUs (Intel Xeon)."]}}